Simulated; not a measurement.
{"formula": "C2HCsN8", "space_group": "Pc", "property": "orbital make-up of the electronic states", "method": {"name": "r²SCAN+rVV10, with Löwdin's projections of the states", "program": "our DFT code", "known_error": "In our tests on 61 crystals, our DFT code and VASP agreed within 0.05 eV on a centre and 1 point on a share nine times in ten, but another choice of orbitals often changes a share by 10 to 60% of itself, and typically moves a centre by 0.1 eV, or by 0.3 for an early metal's d and 0.7 for a metal's p."}, "notes": ["Our DFT code projects the states on free atoms' orbitals, made orthogonal by Löwdin's method, and our own script averages over energy, so counts and shares are approximate.", "A shell's centre is the mean energy of the middle 80% of its filled states, over all its element's atoms, and its marks are the means around their 10% and 90% points. Its count includes its share of the bonds, so a formally empty shell has one too.", "Energies are from the valence-band top, and states are counted down to −12 eV, or −17 for Cs 5p. A shell may have gaps between its marks, so its centre is a mean and needn't be a level. Weight in a distant band can pull a mark far out, and the centre too.", "The shares of the highest filled and the lowest empty state are means over any states that are degenerate with them. Those within 0.3 eV can differ, since a flatter band nearby can outweigh that state.", "The rest of the states lies in shells that aren't named, such as most elements' outer s, or in no orbital, as between the atoms. Most metals' empty p shells aren't projected on, so their neighbours' counts and shares take in part of that weight.", "The empty d shell of Cs isn't projected on, so the other atoms' shares take in part of that weight.", "These states are calculated without spin–orbit coupling, which would split Cs 5p.", "The remaining notes are on the crystal's structure and ground state.", "The gap in r²SCAN+rVV10 is typically 20 to 30% too narrow, by our tests."], "caution": "Some of these results are doubtful; see the notes after them.", "structure": {"cell": {"a": 4.585, "b": 8.644, "c": 16.222, "beta": 95.04}, "sites": [["Cs", "2a", 0, 0.019, 0], ["Cs", "2a", 0.213, 0.4645, 0.6121], ["C", "2a", 0.5132, 0.2861, 0.8329], ["C", "2a", 0.607, 0.2628, 0.3522], ["C", "2a", 0.6242, 0.2414, 0.2648], ["C", "2a", 0.7081, 0.2095, 0.7808], ["N", "2a", 0.0283, 0.061, 0.7407], ["N", "2a", 0.1999, 0.4306, 0.8743], ["N", "2a", 0.2941, 0.346, 0.9386], ["N", "2a", 0.3287, 0.3988, 0.8069], ["N", "2a", 0.4176, 0.1893, 0.3964], ["N", "2a", 0.4523, 0.1462, 0.2169], ["N", "2a", 0.4949, 0.2526, 0.9137], ["N", "2a", 0.4719, 0.2454, 0.4729], ["N", "2a", 0.5297, 0.1568, 0.1397], ["N", "2a", 0.685, 0.3481, 0.4747], ["N", "2a", 0.7429, 0.2563, 0.1411], ["N", "2a", 0.7277, 0.2436, 0.7008], ["N", "2a", 0.7742, 0.3614, 0.3991], ["N", "2a", 0.8076, 0.3119, 0.2181], ["N", "2a", 0.8922, 0.0966, 0.8072], ["N", "2a", 0.9314, 0.1478, 0.6772], ["H", "2a", 0.0329, 0.4832, 0.3789], ["H", "2a", 0.2811, 0.067, 0.2314]], "relaxed_in": "r²SCAN+rVV10", "starting_structure": "a calculated one from the Materials Cloud three-dimensional crystals database, as copied in the data set Massive Atomic Diversity"}, "values": {"filled_shells": {"Cs 5p": {"electrons_per_atom": 6.0, "centre_eV": -5.72, "lower_mark_eV": -6.3, "upper_mark_eV": -4.8}, "C 2p": {"electrons_per_atom": 2.5, "centre_eV": -5.87, "lower_mark_eV": -11.3, "upper_mark_eV": -0.7}, "N 2p": {"electrons_per_atom": 3.4, "centre_eV": -3.8, "lower_mark_eV": -10.0, "upper_mark_eV": -0.7}, "H 1s": {"electrons_per_atom": 0.5, "centre_eV": -8.48, "lower_mark_eV": -11.4, "upper_mark_eV": -4.5}}, "shares_within_0.3_eV_of_the_valence_band_top_percent": {"N 2p": 73, "C 2p": 26, "the rest": 1}, "shares_within_0.3_eV_of_the_conduction_band_bottom_percent": {"N 2p": 73, "C 2p": 22, "the rest": 5}, "shares_of_the_highest_filled_state_percent": {"N 2p": 72, "C 2p": 27, "the rest": 1}, "shares_of_the_lowest_empty_state_percent": {"N 2p": 71, "C 2p": 24, "the rest": 4}}, "ground_state": {"method": "r²SCAN+rVV10", "program": "our DFT code", "energy_above_hull_meV_per_atom": 217, "magnetic_order": "none"}, "notes_on_the_results": {"notes": ["What a shell has below the lowest energy that is counted, as in the 2s bands of N, O and F, is left out, so its count can be short. That limit may run through a band here, so the marks and centres of C 2p and H 1s may depend on it.", "The highest energy at which Cs 5p holds most of the states is −5.49 eV, with no empty range between that and the next filled states."]}, "run_times": {"this_property": ["Our DFT code, r²SCAN+rVV10 single point with density of states (48 atoms, 54 k-points, 336-point k-mesh for the density of states): 3.7 min on 16 vCPUs (AMD EPYC)."]}}